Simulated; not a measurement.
{"formula": "Fe3Al8", "space_group": "C2/c", "property": "orbital make-up of the electronic states", "method": {"name": "r²SCAN, with Löwdin's projections of the states", "program": "our DFT code", "known_error": "In our tests on 61 crystals, our DFT code and VASP agreed within 0.05 eV on a centre and 1 point on a share nine times in ten, but another choice of orbitals often changes a share by 10 to 60% of itself, and typically moves a centre by 0.1 eV, or by 0.3 for an early metal's d and 0.7 for a metal's p."}, "notes": ["Our DFT code projects the states on free atoms' orbitals, made orthogonal by Löwdin's method, and our own script averages over energy, so counts and shares are approximate.", "A shell's centre is the mean energy of the middle 80% of its filled states, over all its element's atoms, and its marks are the means around their 10% and 90% points. Its count includes its share of the bonds, so a formally empty shell has one too.", "Energies are from the Fermi level, and states are counted down to −12 eV, or −17 for Al 3p. A shell may have gaps between its marks, so its centre is a mean and needn't be a level. Weight in a distant band can pull a mark far out, and the centre too.", "Densities of states are of both spins, and are converged to about 5%, except beside narrow peaks and in dips. Those at the Fermi level are averaged over about 0.1 eV, so beside a steep edge they take in its tail.", "The rest of the states lies in shells that aren't named, such as most elements' outer s, or in no orbital, as between the atoms. Most metals' empty p shells aren't projected on, so their neighbours' counts and shares take in part of that weight.", "The remaining notes are on the crystal's structure and ground state.", "r²SCAN puts the magnetic metals Cr, Fe and Co too low in energy beside many of their compounds, so one that has been made can seem unstable, most of all where that element is among its competing phases.", "r²SCAN can give a metal moments that are too large, or that the real one lacks, and can choose the wrong order."], "values": {"filled_shells": {"Fe 3d": {"electrons_per_atom": 7.1, "centre_eV": -1.86, "lower_mark_eV": -3.7, "upper_mark_eV": -0.7}, "Al 3p": {"electrons_per_atom": 2.2, "centre_eV": -4.29, "lower_mark_eV": -8.6, "upper_mark_eV": -1.2}}, "states_at_the_fermi_level_per_eV_per_atom": 0.25, "mean_states_per_eV_per_atom_in_ranges_from_the_fermi_level": {"−1.5 to 0 eV": 0.69, "−0.3 to 0 eV": 0.28, "0 to 0.3 eV": 0.31, "0 to 1.5 eV": 0.36}, "shares_at_the_fermi_level_percent": {"Fe 3d": 54, "Al 3p": 35, "the rest": 11}, "states_at_the_fermi_level_per_eV_per_atom_of_its_element": {"Fe 3d": 0.49, "Al 3p": 0.12}}, "structure": {"cell": {"a": 11.227, "b": 6.391, "c": 8.587, "beta": 104.7}, "sites": [["Fe", "4e", 0, 0.0783, 0.25], ["Fe", "8f", 0.1758, 0.4278, 0.4248], ["Al", "8f", 0.0602, 0.4268, 0.1384], ["Al", "8f", 0.0968, 0.1292, 0.5473], ["Al", "8f", 0.1292, 0.2146, 0.894], ["Al", "8f", 0.2234, 0.1148, 0.2805]], "relaxed_in": "r²SCAN", "starting_structure": "a calculated one from the Open Quantum Materials Database"}, "ground_state": {"method": "r²SCAN", "program": "our DFT code", "energy_above_hull_meV_per_atom": 10, "magnetic_order": "antiferromagnetic"}, "notes_on_the_results": {"notes": ["Within 1.5 eV of the Fermi level the density of states, per eV and atom and averaged over about 0.1 eV, is highest (1.01) at −1.00 eV. Within 1.5 eV of the Fermi level it is lowest (0.25) at the Fermi level.", "The remaining notes are on the crystal's structure and ground state.", "Against the structure on which the magnetic orders were first compared, the lowest one's relaxation shifts atoms by up to 0.05 Å."]}, "run_times": {"this_property": ["Our DFT code, r²SCAN single point with density of states (44 atoms, 120 k-points, 528-point k-mesh for the density of states, spin-polarised): 3.0 min on 16 vCPUs (AMD EPYC)."]}}